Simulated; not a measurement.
{"material": "amorphous SiO₂/largely crystalline HfO₂ with an oxide layer of Sr, at 3.6×10¹⁴ cations/cm²", "family": "thinner and thicker dipole layers between amorphous silica and largely crystalline hafnia", "design": {"dopant": "Sr", "codopant": null, "share": 50, "cations": 4}, "added_cations_1e14_per_cm2": {"Sr": 3.63}, "method": "Learned potentials made this structure. NEP89 quenched the two films, and PET-MAD relaxed them, and then, with every mass set to 25 u, melted the middle of the stack at 5000 K, held it at 3200 K for 4.5 ps, cooled it to 1400 K in 9 ps and then to 100 K, and relaxed it. r²SCAN at 500 eV (PAW, Γ point, dipole correction) then relaxed it for up to 12 steps, towards 0.12 eV/Å. Atoms tagged 0 stayed where the potentials put them, and those tagged 2 moved as one body. The undoped stacks' and crystalline oxides' values were calculated beforehand in the DFT code, with the same PAW files. A threshold shift is the vacuum step of a blank, which is the same stack with a layer of HfO₂, less this stack's. The blank's layer has as many cations as this one. What HSE06 adds to the blank is taken from a blank with eight. No cell was tested for whether bonds still join the silica to the hafnia.", "check_against_measurements": "At this dose the method failed its check. With La, Al and Y, mean shifts from the blank were 0.165 V off, where predicting no shift gives 0.166, though the three came out in the measured order. From the stack with no layer, which wasn't the check's zero, they were 0.05 V off. The measured values were interpolated or scaled from other doses, and the other elements and quantities are unchecked at this one. Measured with Sr alone, in other stacks: the most negative of five caps of unknown dose (Kirsch et al., Applied Physics Letters, 2008), whose shifts were 0.25 to 0.6 V in size (Sivasubramani et al., VLSI Symposium 2007).", "limits": "There is no silicon channel, gate metal or fixed charge, and the layer was put at the interface by hand. The potentials have no explicit long-range electrostatics. PET-MAD's energies favour large dipoles more than r²SCAN's do, so it probably exaggerates differences between layers. The slab's free faces can set its gap. The melt's height is fixed by an assumed volume for each oxide, which the added thickness mostly repeats.", "note": "This is one small glass. Its step scatters from glass to glass by 0.6 to 1.2 V, depending on the layer, so only the mean of many is a prediction. A state's shares are as the DFT code divides it among the atoms, and another division would give other shares.", "zero_of_the_shifts": "The blank only adds HfO₂ to HfO₂, which should shift nothing, yet its vacuum step lies 0.21 ± 0.05 V from that of the stack with no layer, for an unknown cause. So the zero of these shifts is unsure by about that much, and those from the blank were mostly more negative than the measured ones.", "threshold_shift_of_all_cells_V": {"mean": -0.639, "standard_error": 0.076, "cells": 128, "mean_from_the_stack_with_no_layer": -0.425}, "r2SCAN": {"vacuum_step_hafnia_less_silica_eV": -0.299, "slab_gap_eV": 4.045, "highest_filled_state_shares": {"O": 0.94, "Si": 0.0, "Hf": 0.04, "Sr": 0.01}, "lowest_empty_state_shares": {"O": 0.68, "Si": 0.28, "Hf": 0.03, "Sr": 0.01}, "threshold_shift_V": -1.212, "largest_force_left_eV_per_angstrom": 0.055, "dopants": {"Sr": {"effective_coordination_number": 5.31, "oxygen_bond_angstrom": 2.582, "share_of_its_oxygens_on_Si": 0.1, "share_of_its_oxygens_on_Hf": 0.95}}, "Si_O_Si_bridges": 45, "oxygens_on_one_Si": 6, "O_O_bonds": 0}, "structure_from_the_learned_potentials": {"cell_angstrom": [10.5, 10.5, 28.0], "elements": "O O O O O O Si O Si Si Si O O O O O Si Si Si O O O O O O Si Si Si O O O Si O O O O Si O O O O Si O O O O Si Si O O Si Si O O Si O O O O O Si Si Si Si O O O Si O O O Si O O Hf O O Hf O Hf O O O Hf O Hf O O O O Hf O Hf Hf Hf Hf O O O O O O Hf O O O Hf O Hf O O O O Hf O O Hf Hf O O O Hf O O Hf O Hf O O O Hf Hf O O O Hf Hf O O O O Hf O O Sr Sr O Sr O Sr O O", "tags": "10111001101101000101001001100010000101111001000010001111001111100101010121112212222122111221211121121122211112112222121221122112211122122111222111111111", "positions_angstrom": [[7.801, 2.727, 9.744], [5.072, 6.774, 6.512], [4.459, 6.91, 10.028], [8.167, 4.462, 11.846], [0.75, 8.529, 12.239], [7.881, 7.636, 6.175], [1.552, 8.604, 6.518], [5.996, 8.6, 11.033], [3.231, 5.826, 9.709], [4.148, 9.952, 6.35], [8.178, 0.416, 11.787], [1.634, 6.294, 9.73], [2.979, 3.093, 6.42], [3.616, 2.297, 12.127], [3.766, 5.393, 8.242], [9.77, 1.144, 8.607], [4.413, 2.364, 6.651], [5.777, 9.195, 12.555], [8.202, 1.289, 9.011], [3.403, 4.488, 10.603], [1.189, 4.68, 8.001], [5.832, 3.13, 6.343], [1.935, 0.327, 12.044], [2.469, 7.542, 7.382], [9.342, 5.638, 5.454], [10.157, 7.657, 13.076], [3.485, 0.727, 11.826], [9.357, 4.074, 5.901], [6.7, 7.83, 8.367], [0.802, 9.751, 7.381], [9.061, 7.01, 12.034], [0.252, 5.694, 8.862], [4.373, 0.968, 5.803], [9.897, 6.681, 7.862], [2.63, 5.498, 5.919], [7.136, 6.314, 10.359], [3.447, 0.871, 8.804], [7.95, 2.028, 12.183], [0.641, 9.851, 9.957], [5.761, 3.512, 11.362], [0.459, 6.513, 13.843], [7.42, 2.819, 6.623], [1.883, 1.278, 8.621], [0.596, 1.687, 17.315], [0.444, 3.66, 5.813], [4.423, 2.023, 8.239], [1.805, 4.212, 6.544], [0.62, 0.262, 8.62], [7.139, 10.132, 12.704], [3.784, 10.035, 7.943], [9.432, 7.019, 6.322], [6.34, 7.835, 6.789], [4.487, 10.256, 12.657], [9.684, 5.333, 10.01], [6.026, 7.433, 9.894], [2.878, 3.332, 17.428], [8.34, 2.939, 5.215], [7.462, 1.465, 7.556], [3.956, 4.75, 13.051], [3.869, 0.489, 10.288], [4.198, 3.766, 11.804], [8.533, 5.856, 11.04], [3.732, 4.507, 14.652], [3.541, 6.37, 6.967], [8.438, 3.956, 7.299], [7.84, 0.224, 10.183], [2.795, 9.296, 5.645], [7.322, 3.224, 11.197], [5.598, 9.187, 6.225], [9.749, 0.161, 12.016], [0.24, 7.899, 5.778], [0.661, 9.983, 11.56], [7.754, 3.043, 20.767], [3.834, 1.125, 19.116], [2.622, 5.395, 17.45], [9.44, 8.636, 14.153], [7.753, 10.044, 20.768], [3.915, 1.289, 21.264], [0.107, 3.495, 14.501], [1.249, 6.538, 22.359], [7.797, 1.291, 22.724], [10.281, 6.54, 20.966], [10.28, 3.04, 20.968], [6.757, 4.332, 16.129], [2.544, 4.789, 22.736], [1.25, 3.038, 22.36], [2.487, 5.392, 15.371], [4.045, 6.798, 17.137], [6.494, 0.66, 18.289], [7.797, 4.791, 22.722], [6.504, 3.038, 22.354], [4.024, 8.318, 19.202], [9.167, 4.789, 21.252], [9.725, 2.942, 18.087], [1.519, 2.548, 15.69], [8.051, 9.993, 18.571], [0.103, 1.289, 22.78], [9.372, 8.394, 19.118], [6.727, 2.978, 14.545], [5.357, 1.288, 22.785], [6.489, 8.522, 18.356], [8.821, 1.096, 14.677], [1.25, 10.038, 22.36], [0.103, 4.79, 22.782], [2.503, 6.542, 20.778], [8.383, 5.049, 14.835], [10.306, 5.375, 15.326], [1.377, 6.665, 18.261], [4.407, 2.959, 18.548], [10.28, 10.038, 20.969], [1.055, 9.184, 16.433], [1.143, 0.872, 14.791], [5.028, 10.039, 20.972], [6.504, 6.538, 22.353], [2.544, 1.292, 22.737], [5.356, 8.288, 22.785], [5.369, 6.778, 18.593], [9.167, 1.289, 21.252], [9.211, 1.168, 19.087], [2.502, 3.043, 20.777], [7.754, 6.542, 20.767], [9.971, 6.565, 18.471], [4.47, 10.016, 16.564], [2.545, 8.291, 22.734], [3.916, 8.288, 21.263], [0.572, 4.37, 16.984], [10.182, 10.116, 15.395], [5.357, 4.788, 22.785], [7.796, 8.29, 22.722], [9.39, 4.74, 19.103], [4.9, 9.974, 18.422], [8.628, 2.9, 14.133], [0.102, 8.287, 22.782], [5.028, 3.038, 20.972], [5.675, 8.283, 13.847], [6.504, 10.037, 22.354], [9.168, 8.288, 21.252], [5.766, 2.978, 17.221], [8.485, 3.105, 16.627], [4.168, 4.953, 19.051], [5.028, 6.538, 20.971], [3.915, 4.788, 21.264], [2.502, 10.045, 20.778], [9.499, 6.726, 16.593], [7.432, 7.692, 15.591], [1.186, 10.128, 18.646], [8.531, 9.83, 16.659], [3.181, 8.417, 15.354], [3.306, 2.963, 14.85], [6.424, 0.922, 15.728], [6.746, 5.913, 17.424], [5.074, 5.042, 15.343]]}, "structure_after_r2SCAN": {"cell_angstrom": [10.5, 10.5, 28.0], "elements": "O O O O O O Si O Si Si Si O O O O O Si Si Si O O O O O O Si Si Si O O O Si O O O O Si O O O O Si O O O O Si Si O O Si Si O O Si O O O O O Si Si Si Si O O O Si O O O Si O O Hf O O Hf O Hf O O O Hf O Hf O O O O Hf O Hf Hf Hf Hf O O O O O O Hf O O O Hf O Hf O O O O Hf O O Hf Hf O O O Hf O O Hf O Hf O O O Hf Hf O O O Hf Hf O O O O Hf O O Sr Sr O Sr O Sr O O", "tags": "10111001101101000101001001100010000101111001000010001111001111100101010121112212222122111221211121121122211112112222121221122112211122122111222111111111", "positions_angstrom": [[7.787, 2.7, 9.752], [5.072, 6.774, 6.512], [4.462, 6.9, 10.02], [8.145, 4.414, 11.814], [0.736, 8.346, 12.163], [7.881, 7.636, 6.175], [1.552, 8.604, 6.518], [6.033, 8.544, 11.033], [3.243, 5.804, 9.722], [4.148, 9.952, 6.35], [8.229, 0.318, 11.745], [1.643, 6.265, 9.736], [2.979, 3.093, 6.42], [3.553, 2.208, 12.068], [3.766, 5.393, 8.242], [9.77, 1.144, 8.607], [4.413, 2.364, 6.651], [5.835, 9.126, 12.562], [8.202, 1.289, 9.011], [3.46, 4.461, 10.598], [1.189, 4.68, 8.001], [5.832, 3.13, 6.343], [1.981, 0.137, 12.029], [2.469, 7.542, 7.382], [9.342, 5.638, 5.454], [10.192, 7.47, 13.07], [3.503, 0.622, 11.816], [9.357, 4.074, 5.901], [6.7, 7.83, 8.367], [0.802, 9.751, 7.381], [9.018, 6.926, 12.046], [0.252, 5.694, 8.862], [4.373, 0.968, 5.803], [9.897, 6.681, 7.862], [2.63, 5.498, 5.919], [7.128, 6.259, 10.313], [3.447, 0.871, 8.804], [8.03, 1.933, 12.159], [0.662, 9.803, 9.923], [5.763, 3.373, 11.414], [0.437, 6.233, 13.762], [7.42, 2.819, 6.623], [1.883, 1.278, 8.621], [0.482, 1.148, 17.127], [0.444, 3.66, 5.813], [4.423, 2.023, 8.239], [1.805, 4.212, 6.544], [0.62, 0.262, 8.62], [7.202, 10.047, 12.678], [3.784, 10.035, 7.943], [9.432, 7.019, 6.322], [6.34, 7.835, 6.789], [4.56, 10.196, 12.622], [9.679, 5.312, 9.992], [6.034, 7.399, 9.888], [2.889, 2.854, 17.424], [8.34, 2.939, 5.215], [7.462, 1.465, 7.556], [3.921, 4.598, 13.076], [3.885, 0.444, 10.265], [4.189, 3.661, 11.797], [8.508, 5.796, 11.021], [3.728, 4.214, 14.653], [3.541, 6.37, 6.967], [8.438, 3.956, 7.299], [7.855, 0.179, 10.144], [2.795, 9.296, 5.645], [7.333, 3.145, 11.236], [5.598, 9.187, 6.225], [9.789, 0.042, 11.978], [0.24, 7.899, 5.778], [0.688, 9.829, 11.539], [7.777, 2.572, 20.786], [3.853, 0.667, 19.128], [2.641, 4.947, 17.503], [9.559, 8.423, 14.208], [7.776, 9.573, 20.787], [3.938, 0.818, 21.284], [0.186, 3.145, 14.466], [1.273, 6.067, 22.379], [7.821, 0.82, 22.744], [10.305, 6.069, 20.985], [10.304, 2.569, 20.987], [6.764, 3.944, 16.138], [2.568, 4.318, 22.755], [1.273, 2.567, 22.379], [2.466, 5.056, 15.398], [4.054, 6.341, 17.173], [6.534, 0.24, 18.341], [7.82, 4.32, 22.742], [6.528, 2.567, 22.373], [4.075, 7.866, 19.217], [9.19, 4.318, 21.271], [9.738, 2.482, 18.056], [1.569, 2.167, 15.646], [8.077, 9.546, 18.603], [0.127, 0.818, 22.8], [9.399, 7.934, 19.133], [6.77, 2.61, 14.554], [5.381, 0.817, 22.805], [6.532, 8.082, 18.382], [8.906, 0.749, 14.699], [1.274, 9.567, 22.38], [0.126, 4.319, 22.801], [2.527, 6.071, 20.798], [8.477, 4.647, 14.905], [10.424, 5.04, 15.292], [1.386, 6.162, 18.337], [4.427, 2.498, 18.554], [10.303, 9.567, 20.988], [1.147, 8.79, 16.478], [1.288, 0.484, 14.724], [5.051, 9.568, 20.992], [6.527, 6.067, 22.373], [2.568, 0.821, 22.756], [5.38, 7.817, 22.804], [5.393, 6.332, 18.617], [9.191, 0.818, 21.272], [9.287, 0.708, 19.1], [2.526, 2.572, 20.796], [7.778, 6.072, 20.786], [9.976, 6.099, 18.503], [4.558, 9.593, 16.595], [2.568, 7.82, 22.753], [3.94, 7.817, 21.282], [0.599, 3.895, 16.953], [10.313, 9.862, 15.522], [5.38, 4.318, 22.804], [7.82, 7.819, 22.741], [9.416, 4.259, 19.104], [4.952, 9.534, 18.456], [8.69, 2.554, 14.202], [0.126, 7.816, 22.801], [5.051, 2.568, 20.992], [5.754, 8.202, 13.851], [6.528, 9.566, 22.374], [9.191, 7.818, 21.271], [5.768, 2.578, 17.214], [8.454, 2.656, 16.657], [4.193, 4.488, 19.057], [5.052, 6.067, 20.99], [3.938, 4.317, 21.283], [2.526, 9.574, 20.797], [9.605, 6.324, 16.605], [7.547, 7.355, 15.613], [1.197, 9.697, 18.701], [8.578, 9.442, 16.695], [3.238, 8.029, 15.413], [3.323, 2.665, 14.788], [6.526, 0.523, 15.772], [6.788, 5.53, 17.415], [5.09, 4.685, 15.352]]}, "run_times": ["melt and quench of 2 cells with the learned potential PET-MAD, 64 runs (152 atoms): 2,214 to 6,472 s each on 4 vCPUs (AMD EPYC, Intel Xeon).", "r²SCAN relaxation, 128 runs (152 atoms): 79 to 532 s each on 16 vCPUs (AMD EPYC, Intel Xeon).", "HSE06 single point, 4 runs (152 atoms): 392 to 471 s each on 16 vCPUs (AMD EPYC)."]}